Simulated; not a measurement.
{"fragment": "O", "formula": "O", "covered_by": "C*, 4 in the cell, or 3.9 a nm²", "face": "Ru(0001)", "about": "Part of a network of reactions for the thermal atomic layer deposition of Ru on itself. The slab was cut from the crystal at rev-vdW-DF2's lattice (a = 2.711, c = 4.276 Å), and is 6.4 Å thick, with its lowest 50% of atoms held. In rev-vdW-DF2's tests of this slab with Cl, CO and an adatom, a finer k-mesh than the energies' moved an energy of adsorption by up to 0.01 eV (0.5%), a wider cell (where the site was the same) by 0.01 eV (0.6%), and more held layers by 0.07 eV (3.3%), where the percentages are of those energies' mean size.", "method": "Plane-wave PAW DFT in our DFT code. rev-vdW-DF2 made the structures and vibrations, from starts that learned potentials proposed, and r²SCAN+rVV10, optB88-vdW and RPBE are single points on those structures. optB88-vdW is close kin to rev-vdW-DF2, so their agreement shows little. RPBE has no dispersion, so it binds large fragments too weakly, to the slab and to each other. A star marks what is adsorbed. Energies are electronic, with no zero-point energy unless they say so. PET-MAD ran with D3 dispersion. The slab is Ru64, with its lowest 32 atoms held, in a cell of 1.02 nm² by 20 Å, with a dipole correction. Its k-mesh is 2×2 shifted for structures and 3×3 shifted for energies, which are extrapolated from a Gaussian smearing of 0.2 eV. Each energy had a search for lower electronic states. rev-vdW-DF2's also tested for a magnet, and the other methods have spin only where it found one. In a bond or a structure the slab's atoms are marked (s) and the layer's (l), and z is from the slab's highest atom under the layer alone. Atoms count as bonded within 1.22 times the sum of their covalent radii plus 0.1 Å, and hollows of different stacking aren't told apart. Wavenumbers are with the slab held still, so by the reduced mass the stretch of a bond to one of its atoms is too low, by up to about half where that atom is much the lighter. The layer is held still too, so the stretch of a heavy atom's bond to one of its light atoms can be several times too low. The layer's copies are spectators, and whatever the equation names is added to them. Every structure has that same count, which stay whole on the slab but are arranged anew, and its energy is taken against the layer alone, as its own search arranged it, which needn't be the lowest way. What is added can squeeze the spectators into the rest of a small cell, which can cost more than on a wide face at this coverage. Only a metal atom that is added, bare or in a complex, may bond to spectators, and not if one of its ligands is their like. Any other bond to one counts as another species, and so as another step. Whether such a layer would form, or last at a process's temperature, isn't tested here.", "the_layer_alone_in_rev-vdW-DF2": {"copies_by_their_bonds": {"C to 3 Ru": 4}}, "known_errors": ["Against 9 binding energies of H, O and small molecules on Ru, Rh and Ir, derived from measurements, the mean absolute error was 0.33 eV (29% of the mean size) in rev-vdW-DF2, 0.49 (43%) in r²SCAN+rVV10, 0.33 (29%) in optB88-vdW and 0.29 (25%) in RPBE. In rev-vdW-DF2, all of them were too strong. RPBE's error is mostly that of NH₃ and two alkanes, which it binds too weakly or not at all. In rev-vdW-DF2, 7 differences between them of over 0.2 eV (0.61 on average) were 25% off, and 100% had the right sign. So rev-vdW-DF2 missed our pass mark (0.2 eV and 25%, with differences under 50% off and 85% right in sign). Trends between faces are barely tested. No measured case had a halogen, a precursor or a large ligand, or was on Mo or a compound.", "That check is of clean faces. Among spectators only two values were checked, water's binding among O on Ru and CO's barrier to burning among O on Rh (with 0.44 of a layer, against the measured 0.5), and the mean absolute error was 0.18 eV (20% of the mean size) in rev-vdW-DF2, 0.33 (37%) in r²SCAN+rVV10, 0.18 (21%) in optB88-vdW and 0.27 (30%) in RPBE. These are too few for a pass.", "A lower arrangement may exist. A fragment that is no step's reactant has seldom had such a start.", "Of 161 random states and tops on covered faces, a search twice as long from another seed found one lower by over 0.1 eV for 29 (18%), by 1.12 eV at most, and only a higher one for 25. It found one for 1 of the 2 that had none.", "In 14 random cases with no spin in the narrower cells, VASP's r²SCAN+rVV10 gave the saddles' heights over their two ends within 0.008 eV of this program's on average (1.0% of their mean size), and 0.04 eV at worst."], "search": "The learned potential PET-MAD relaxed 56 starts, and then 32 changes to the lowest. Another learned potential relaxed the lowest again. DFT relaxed 4 of the proposed structures.", "reaction": "H2O(g) → O* + H2(g)", "its_energy_eV": {"covered": {"rev-vdW-DF2": 0.09, "r²SCAN+rVV10": 0.14, "optB88-vdW": 0.04, "RPBE": 0.51, "range": "0.47 eV, 241% of their mean size (0.10 eV without RPBE)", "signs": "agree"}, "clean": {"rev-vdW-DF2": -0.63, "r²SCAN+rVV10": -0.72, "optB88-vdW": -0.68, "RPBE": -0.18}}, "rise_from_the_clean_face_eV": {"rev-vdW-DF2": 0.72, "r²SCAN+rVV10": 0.86, "optB88-vdW": 0.73, "RPBE": 0.69, "range": "0.17 eV, 23% of their mean size (0.14 eV without RPBE)", "signs": "agree"}, "in_rev-vdW-DF2": {"bonded": "O to 3 Ru", "bonded_on_the_clean_face": "O to 3 Ru", "bonds_to_the_slab_Å": {"O1–Ru(s)": [2.02, 2.03, 2.04]}, "bader_charge_e": -0.82, "work_function_eV": {"the_layer_alone": 5.69, "with_it": 5.84}, "wavenumbers_cm-1": "299 312 527", "to_the_nearest_spectators_Å": ["O1–C(l) 4.14", "O1–C(l) 4.15", "O1–C(l) 4.17"], "structure_Å": "O1 0.00 0.00 1.34; Ru(s) -1.27 0.82 0.01; Ru(s) -0.03 -1.51 -0.02; Ru(s) 1.35 0.70 -0.01; C(l) -4.02 -0.93 1.04; C(l) 1.36 3.91 1.02; C(l) 2.72 -3.14 1.02"}, "run_times": ["a search for a fragment's layers with the learned potential PET-MAD (84 atoms): 787 s on 16 vCPUs (AMD EPYC).", "anneals by molecular dynamics, and relaxations with a learned potential, and not DFT (68 atoms): 75 s on one shared H100.", "relaxations with a learned potential, and not DFT, 2 runs (68 to 69 atoms): 1 s each on one shared H100.", "rev-vdW-DF2 relaxation of a slab in our DFT code, 9 runs (68 to 69 atoms): 25 to 249 s each on 16 vCPUs (AMD EPYC, Intel Xeon).", "rev-vdW-DF2 single point on a slab in our DFT code, with a search for lower electronic states, 4 runs (68 to 69 atoms): 32 to 344 s each on 16 vCPUs (AMD EPYC, Intel Xeon).", "a search for a fragment's poses with the learned potential PET-MAD (65 atoms): 27 s on 16 vCPUs (AMD EPYC).", "a search for a fragment's poses among spectators with the learned potential PET-MAD (69 atoms): 65 s on 16 vCPUs (AMD EPYC).", "r²SCAN+rVV10 single point on a slab in our DFT code, with a search for lower electronic states, 2 runs (68 to 69 atoms): 134 to 251 s each on 16 vCPUs (AMD EPYC, Intel Xeon).", "optB88-vdW single point on a slab in our DFT code, with a search for lower electronic states, 2 runs (68 to 69 atoms): 45 to 85 s each on 16 vCPUs (AMD EPYC, Intel Xeon).", "RPBE single point on a slab in our DFT code, with a search for lower electronic states, 2 runs (68 to 69 atoms): 37 to 88 s each on 16 vCPUs (AMD EPYC, Intel Xeon).", "rev-vdW-DF2 force constants of an adsorbate by finite differences in our DFT code (69 atoms): 314 s on 16 vCPUs (Intel Xeon)."]}